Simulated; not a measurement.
{"formula": "Zr3Ni2RuGa3", "space_group": "P-62m", "property": "Bader charges", "method": {"name": "r²SCAN, with Bader's analysis of the density", "program": "our DFT code", "known_error": "In our tests on over 100 crystals, our DFT code's and VASP's mean charges of an element differed by 0.01 e in the median, and by about 0.3 e at most, in perchlorates, where our DFT code's match a calculation with all the electrons."}, "notes": ["A Bader charge is not an oxidation state: in a salt it's usually smaller, and in an alloy it also counts how the atoms share the space.", "Our own script averages the atoms' charges, and gives any maximum of the density on a bond between two like atoms of a non-metal or metalloid to those atoms.", "Electrons between the atoms, as in an electride, count as an atom's unless the density has a maximum there."], "values": {"mean_charges_e": {"Zr": 1.54, "Ni": -1.25, "Ru": -1.09, "Ga": -0.35}, "mean_basin_volumes_Å3": {"Zr": 13.9, "Ni": 17.2, "Ru": 19.3, "Ga": 16.2}}, "structure": {"cell": {"a": 7.1, "c": 3.298}, "sites": [["Zr", "3f", 0.3927, 0, 0], ["Ni", "2d", "1/3", "2/3", 0.5], ["Ru", "1a", 0, 0, 0], ["Ga", "3g", 0.7174, 0, 0.5]], "relaxed_in": "r²SCAN", "starting_structure": "a calculated one from the Open Quantum Materials Database"}, "ground_state": {"method": "r²SCAN", "program": "our DFT code", "energy_above_hull_meV_per_atom": 36, "magnetic_order": "none"}, "run_times": {"this_property": ["Our DFT code, r²SCAN single point with Bader charges (9 atoms, 735 k-points): 36 s on 4 vCPUs (AMD EPYC)."]}}